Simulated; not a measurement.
{"formula": "CoSe", "space_group": "Pmmn", "property": "band gap", "method": {"name": "HSE06, without phonons or spin–orbit coupling", "program": "dft", "known_error": "In our tests on 44 magnetic insulators of 3d metals, HSE06 missed the measured gap, mostly an edge of absorption, by 0.7 eV on average, and was usually too wide."}, "notes": ["Whether the gap is direct is judged in the zone of the magnetic cell, which is twice as large as the crystal's primitive cell and folds its bands.", "HSE06 can open a false gap in a magnetic chalcogenide, pnictide or intermetallic compound of V, Cr, Fe, Co or Ni that is really a metal, or make a real gap far too wide: in one of our tests three times the measured one.", "The remaining notes are on the crystal's structure and ground state.", "Without a U, r²SCAN+rVV10 can turn an insulating sulfide or selenide with moments into a metal, as r²SCAN did GaV₄S₈ in our tests, though most such metals had no gap in HSE06 either.", "r²SCAN+rVV10 can give a metal moments that are too large, or that the real one lacks, and can choose the wrong order.", "r²SCAN puts the magnetic metals Cr, Fe and Co too low in energy beside many of their compounds, so this crystal's energy above the hull may be too high."], "caution": "The crystal's structure or ground state is in some doubt; see the notes after the results.", "values": {"band_gap_eV": 0.68, "gap_type": "indirect", "least_direct_gap_eV": 0.92}, "structure": {"origin_choice": 2, "cell": {"a": 3.663, "b": 3.839, "c": 5.425}, "sites": [["Co", "2a", 0.25, 0.25, 0.0166], ["Se", "2b", 0.25, 0.75, 0.2646]], "relaxed_in": "r²SCAN+rVV10", "starting_structure": "a calculated one from the Alexandria database"}, "ground_state": {"method": "r²SCAN+rVV10", "program": "dft", "energy_above_hull_meV_per_atom": 101, "band_gap_eV": 0.0, "magnetic_order": "antiferromagnetic"}, "notes_on_the_results": {"notes": ["The structure was relaxed as a metal's, since r²SCAN+rVV10 leaves it no gap.", "The remaining notes are on the crystal's structure and ground state.", "The crystal's relaxation began in space group P2_1/m with 4 atoms in the primitive cell, and ended within 0.03 Å of the higher symmetry of space group Pmmn.", "Another structure of this formula, one built by analogy with a form of MnSe, in space group F-43m, lies 69 meV per atom below the crystal.", "Another structure of this formula, one from the Materials Project in space group P6_3/mmc, lies 35 meV per atom below the crystal.", "In its magnetic order, a distortion strains the crystal by up to 1.0%, which is averaged out in the structure that is given."]}, "run_times": {"this_property": ["HSE06 single point with band energies, 5 runs (8 atoms, 100 k-points, spin-polarised): from 57 s (bands at 1 k-point) to 2.8 min (bands at 14 k-points) on 16 vCPUs, summing to 7.3 min.", "PBEsol+U single point, 8 runs (8 atoms, 3×3×3 k-mesh, spin-polarised): 7 to 11 s each on 4 vCPUs, summing to 71 s.", "PBEsol+U search for the lowest filling of the orbitals (8 atoms, 3×3×3 k-mesh, spin-polarised, light settings): 35 s on 4 vCPUs (Intel Xeon).", "Together these used 2.1 vCPU-hours."]}}